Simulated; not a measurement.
{"formula": "Li2MgGeBr6", "space_group": "R3", "property": "effective masses", "method": {"name": "r²SCAN+rVV10 without spin–orbit coupling or phonons, as the bare bands' conductivity masses, averaged over each edge's carriers at 300 K", "program": "The DFT code and BoltzTraP2 26.3.1", "known_error": "In our tests against HSE06 with spin–orbit coupling, r²SCAN's mean masses were 8% off for the electrons of 12 semiconductors and 13% off for the holes of nine, which were mostly too light."}, "notes": ["A carrier's mass is the harmonic mean over directions.", "The distance to the next band is the least at one k-point, among the states within 0.1 eV of the edge.", "Coordinates of k are in the reciprocal axes of the conventional cell.", "The remaining notes are on the crystal's structure and ground state.", "The gap of a halide in r²SCAN+rVV10 is typically 25 to 35% too narrow, by our tests."], "structure": {"cell": {"a": 6.769, "c": 18.726}, "sites": [["Li", "3a", 0, 0, 0], ["Li", "3a", 0, 0, 0.4948], ["Mg", "3a", 0, 0, 0.6852], ["Ge", "3a", 0, 0, 0.1874], ["Br", "9b", 0.0107, 0.6941, 0.5938], ["Br", "9b", 0.009, 0.3405, 0.7569]], "relaxed_in": "r²SCAN+rVV10", "starting_structure": "a calculated one from the Alexandria database"}, "values": {"electron_mass_mₑ": 1.4, "electron_masses_by_direction_mₑ": {"in the ab plane": 2.0, "along c": 0.84}, "electron_density_of_states_mass_mₑ": 3.5, "effective_density_of_conduction_states_at_300_K_per_cm3": 1.6e+20, "conduction_bottom_at": "zone-boundary point k = (0.5, 0, 0.5)", "distance_to_the_next_conduction_band_eV": 0.33, "hole_mass_mₑ": 2.9, "hole_masses_by_direction_mₑ": {"in the ab plane": 2.3, "along c": 6.7}, "hole_density_of_states_mass_mₑ": 8.5, "effective_density_of_valence_states_at_300_K_per_cm3": 6.3e+20, "valence_top_at": "near k = (0.3, −0.2, 0.41)", "distance_to_the_next_valence_band_eV": 0.67}, "ground_state": {"method": "r²SCAN+rVV10", "program": "dft", "energy_above_hull_meV_per_atom": 37, "magnetic_order": "none"}, "run_times": {"this_property": ["r²SCAN+rVV10 single point with band energies, 2 runs (10 atoms, 50 k-points): 9 s (bands at 1 k-point) and 17 s (bands at 40 k-points) on 4 vCPUs (Intel Xeon).", "r²SCAN+rVV10 single point with band energies, 4 runs (10 atoms, 50 k-points): from 16 s (bands at 281 k-points) to 27 s (bands at 320 k-points) on 16 vCPUs (Intel Xeon), summing to 83 s.", "BoltzTraP2, band interpolation and Boltzmann transport (10 atoms, 4 bands, 538 irreducible k-points): 5 s on 4 vCPUs (AMD EPYC).", "Together these used 24 vCPU-minutes."]}}